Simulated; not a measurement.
{"formula": "Pd2PtZn9", "space_group": "P-1", "property": "orbital make-up of the electronic states", "method": {"name": "r²SCAN, with Löwdin's projections of the states", "program": "our DFT code", "known_error": "In our tests on 61 crystals, our DFT code and VASP agreed within 0.05 eV on a centre and 1 point on a share nine times in ten, but another choice of orbitals often changes a share by 10 to 60% of itself, and typically moves a centre by 0.1 eV, or by 0.3 for an early metal's d and 0.7 for a metal's p."}, "notes": ["Our DFT code projects the states on free atoms' orbitals, made orthogonal by Löwdin's method, and our own script averages over energy, so counts and shares are approximate.", "A shell's centre is the mean energy of the middle 80% of its filled states, over all its element's atoms, and its marks are the means around their 10% and 90% points. Its count includes its share of the bonds, so a formally empty shell has one too.", "In our tests against measurement (in arXiv:1505.05245 and arXiv:2007.11150), r²SCAN put the d states of Zn and Cd 1.6 to 3.2 eV too high.", "Energies are from the Fermi level, and states are counted down to −12 eV, or −17 for Zn 3d. A shell may have gaps between its marks, so its centre is a mean and needn't be a level. Weight in a distant band can pull a mark far out, and the centre too.", "Densities of states are of both spins, and are converged to about 5%, except beside narrow peaks and in dips. Those at the Fermi level are averaged over about 0.1 eV, so beside a steep edge they take in its tail.", "These states are calculated without spin–orbit coupling, which would split Pt 5d."], "caution": "Some of these results are doubtful; see the notes after them.", "values": {"filled_shells": {"Pd 4d": {"electrons_per_atom": 9.6, "centre_eV": -3.35, "lower_mark_eV": -5.5, "upper_mark_eV": -2.0}, "Pt 5d": {"electrons_per_atom": 9.4, "centre_eV": -3.56, "lower_mark_eV": -6.1, "upper_mark_eV": -2.0}, "Zn 3d": {"electrons_per_atom": 10.0, "centre_eV": -7.69, "lower_mark_eV": -8.4, "upper_mark_eV": -7.1}}, "states_at_the_fermi_level_per_eV_per_atom": 0.21, "mean_states_per_eV_per_atom_in_ranges_from_the_fermi_level": {"−1.5 to 0 eV": 0.32, "−0.3 to 0 eV": 0.21, "0 to 0.3 eV": 0.22, "0 to 1.5 eV": 0.23}, "shares_at_the_fermi_level_percent": {"Pd 4d": 9, "Pt 5d": 7, "Zn 3d": 2, "the rest": 82}, "states_at_the_fermi_level_per_eV_per_atom_of_its_element": {"Pd 4d": 0.12, "Pt 5d": 0.17, "Zn 3d": 0.005}}, "structure": {"cell": {"a": 4.684, "b": 5.165, "c": 7.242, "alpha": 103.71, "beta": 90.22, "gamma": 91.61}, "sites": [["Pd", "2i", 0.4433, 0.5892, 0.8188], ["Pt", "1a", 0, 0, 0], ["Zn", "1c", 0, 0.5, 0], ["Zn", "2i", 0.066, 0.3321, 0.3328], ["Zn", "2i", 0.083, 0.1636, 0.6641], ["Zn", "2i", 0.4129, 0.7477, 0.4955], ["Zn", "2i", 0.4649, 0.9041, 0.161]], "relaxed_in": "r²SCAN", "starting_structure": "a calculated one from the Alexandria database"}, "ground_state": {"method": "r²SCAN", "program": "our DFT code", "energy_above_hull_meV_per_atom": 65, "magnetic_order": "none"}, "notes_on_the_results": {"notes": ["Within 1.5 eV of the Fermi level the density of states, per eV and atom and averaged over about 0.1 eV, is highest (0.40) at −1.25 eV. Within 1.5 eV of the Fermi level it is lowest (0.17) at the upper end of that range.", "The rest of the states lies in shells that aren't named, such as most elements' outer s, or in no orbital, as between the atoms. At the Fermi level it is so large that the named shells are a poor description. Most metals' empty p shells aren't projected on, so their neighbours' counts and shares take in part of that weight."]}, "run_times": {"this_property": ["Our DFT code, r²SCAN single point with density of states (12 atoms, 280 k-points, 1,820-point k-mesh for the density of states): 62 s on 16 vCPUs (AMD EPYC)."]}}